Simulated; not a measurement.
{"formula": "CaV2O6", "space_group": "C2/m", "property": "the electronic and static permittivities, Born charges and optical vibrations at Γ", "method": {"name": "the dielectric response, starting from the crystal as relaxed in r²SCAN+D3", "program": "our DFT code", "run_in": "r²SCAN+D3", "as_run": ["Our DFT code calculated the response to a field and the vibrations at Γ by perturbation theory in r²SCAN+D3, for the relaxed crystal. The k-mesh may be coarse for the vibrations. It wasn't refined further, since a small error in their forces would change the static permittivity by under 4%."], "by_quantity": ["birefringence: r²SCAN+D3, of the electrons alone, at long wavelengths; in size", "refractive index: r²SCAN+D3, of the electrons alone, at long wavelengths"], "in_general": "Perturbation theory gives the electronic permittivity and, except in most magnets, the Born charges. Where it can't take the ground state's functional, another stands in. Harmonic vibrations give the ions' part. Against measurements, r²SCAN's electronic permittivity was typically 5% off (HSE06's 2%), at worst 31% high or 66% low, and the top frequency 3%. Across 120 crystals, r²SCAN's static permittivity was typically 4% off below 20, and 21% above. Our DFT code gives the electrons' response and force constants. A repeat uses VASP. Our own scripts take slopes where runs give only forces or Berry phases, impose symmetry and sum rules, find the modes, and apply Gonze and Lee's formulas."}, "caution": "Some of these results are doubtful; see the notes after them.", "structure": {"cell": {"a": 9.812, "b": 3.63, "c": 7.099, "beta": 104.69}, "sites": [["Ca", "2a", 0, 0, 0], ["V", "4i", 0.2283, 0, 0.6679], ["O", "4i", 0.0756, 0, 0.717], ["O", "4i", 0.2544, 0, 0.3992], ["O", "4i", 0.3531, 0, 0.8785]], "relaxed_in": "r²SCAN+D3", "starting_structure": "a calculated one from the Materials Project"}, "values": {"electronic_permittivity": 3.88, "static_permittivity": 11.6, "refractive_index": 1.97, "birefringence": 0.243, "lowest_optical_vibration_at_Γ_in_cm⁻¹": 105, "highest_vibration_at_Γ_without_the_longitudinal_shift_in_cm⁻¹": 998, "highest_vibration_at_Γ_with_the_longitudinal_shift_in_cm⁻¹": 1049}, "notes_on_the_results": {"notes": ["Our DFT code calculated the response to a field and the vibrations at Γ by perturbation theory in r²SCAN+D3, for the relaxed crystal. The k-mesh may be coarse for the vibrations. It wasn't refined further, since a small error in their forces would change the static permittivity by under 4%.", "Electronic permittivity ε∞, with the ions held: 4.46 along b, and from 3.49 to 3.69 in the plane of a and c, with a mean of 3.88. Well below the gap and above the vibrations, the mean gives a refractive index of 1.970, and the birefringence is 0.243.", "Born charges in e, as means over directions: Ca +2.88 (principal values +2.42, +3.03 and +3.18), V +4.33 (principal values +3.41, +3.69 and +5.89), O1 −1.49 (principal values −3.00, −0.81 and −0.68), O2 −2.38 (principal values −4.79, −1.84 and −0.51), O3 −1.89 (principal values −3.41, −1.51 and −0.76).", "Static permittivity, with the ions free and the cell held: 17.9 along b, and from 7.96 to 8.97 in the plane of a and c, with a mean of 11.6. Of the 7.72 that the ions add to the mean, 1.80 comes from the vibration at 351 cm⁻¹ (kinetic energy 73% O and 22% Ca), 1.41 from that at 492 cm⁻¹ (91% O) and 1.18 from that at 244 cm⁻¹ (78% O and 22% V). The lowest vibration that adds 0.1 or more is at 120 cm⁻¹ (78% O and 18% Ca), and adds 0.63. The polar vibrations' mean frequency, weighted by what each adds and taken over inverse squares, is 247 cm⁻¹.", "Optical vibrations at Γ, without the longitudinal shift, run from 105 to 998 cm⁻¹, and number 24. The lowest one's kinetic energy is 68% O and 32% V, and the highest one's 80% O and 20% V. With the field that a long polar wave brings, the highest frequency in any direction is 1049 cm⁻¹, and that vibration's kinetic energy is 73% O and 27% V."]}, "run_times": {"this_calculation": ["Our DFT code, r²SCAN+D3 DFPT Γ-point phonons, permittivity and Born charges with their ground state (9 atoms, 100 k-points, 100-point k-mesh for the density and further k-points of its own for the field's response): 18 s on 16 vCPUs (Intel Xeon)."]}}